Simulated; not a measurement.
{"formula": "Cs3Pb4Cl12", "space_group": "Im-3", "property": "magnetic ground state among collinear orders", "method": {"name": "r²SCAN+rVV10", "program": "dft", "known_error": "On oxides and halides that come out as metals without a U in our tests, it told rightly whether a magnet has a net moment or is an antiferromagnet in 25 of 44, and gave moments to 32 of 38 that have no magnetic order. Its competing phases and elements may have used any of our builds. Put on one zero, their energies agreed within 0.13 meV per atom in nine of ten, but about one magnetic run in fifty ended in another state."}, "notes": ["The values leave out spin–orbit coupling."], "caution": "Some of these results are doubtful; see the notes after them.", "values": {"magnetic_order": "none", "kind_of_order_is_decided_in_this_method": true, "net_moment_μB_per_formula_unit": 0.0}, "structure": {"cell": {"a": 11.079}, "sites": [["Cs", "6b", 0, 0.5, 0.5], ["Pb", "8c", 0.25, 0.25, 0.25], ["Cl", "24g", 0, 0.2402, 0.2762]], "relaxed_in": "r²SCAN+rVV10", "starting_structure": "a calculated one from the Alexandria database"}, "ground_state": {"method": "r²SCAN+rVV10", "program": "dft", "energy_above_hull_meV_per_atom": 63}, "notes_on_the_results": {"notes": ["No moments survive from a start with parallel spins.", "In our runs, under 1% of the halogen-rich crystals that began from a measured structure were metals without moments. So the real crystal may distort, split its valences or take moments, and have a gap, though HSE06 seldom opened one in such a metal's own structure."]}}